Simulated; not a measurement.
{"formula": "Sc3InB", "space_group": "Pm-3m", "property": "Bader charges", "method": {"name": "r²SCAN, with Bader's analysis of the density", "program": "our DFT code", "known_error": "In our tests on over 100 crystals, our DFT code's and VASP's mean charges of an element differed by 0.01 e in the median, and by about 0.3 e at most, in perchlorates, where our DFT code's match a calculation with all the electrons."}, "notes": ["A Bader charge is not an oxidation state: in a salt it's usually smaller, and in an alloy it also counts how the atoms share the space.", "Our own script averages the atoms' charges, and gives any maximum of the density on a bond between two like atoms of a non-metal or metalloid to those atoms.", "Electrons between the atoms, as in an electride, count as an atom's unless the density has a maximum there."], "values": {"mean_charges_e": {"Sc": 1.52, "In": -2.05, "B": -2.49}, "mean_basin_volumes_Å3": {"Sc": 12.6, "In": 42.6, "B": 22.2}}, "structure": {"cell": {"a": 4.681}, "sites": [["Sc", "3c", 0, 0.5, 0.5], ["In", "1a", 0, 0, 0], ["B", "1b", 0.5, 0.5, 0.5]], "relaxed_in": "r²SCAN", "starting_structure": "a calculated one from the Materials Project"}, "ground_state": {"method": "r²SCAN", "program": "our DFT code", "energy_above_hull_meV_per_atom": 83, "magnetic_order": "none"}, "run_times": {"this_property": ["Our DFT code, r²SCAN single point with Bader charges (5 atoms, 864 k-points): 5 s on 4 vCPUs (Intel Xeon)."]}}